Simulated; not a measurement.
{"step": "SiH2Cl2* → SiHCl2* + H*", "covered_by": "Cl*, 14 in the cell, or 8.8 a nm²", "face": "MnP-type RhSi(011)", "about": "Part of a network of reactions for the thermal atomic layer deposition of RhSi on itself. The slab was cut from the crystal at rev-vdW-DF2's lattice (a = 5.570, b = 3.107, c = 6.393 Å), and is 7.0 Å thick, with its lowest 50% of atoms held and Si outermost. In rev-vdW-DF2 it had the lowest surface energy of 38 endings of 9 low-index faces that aren't polar, each in its smallest cell, at chemical potentials midway between those of the film's equilibria with its two neighbouring solids. In rev-vdW-DF2's tests of this slab with Cl, CO and an adatom, a finer k-mesh than the energies' moved an energy of adsorption by up to 0.02 eV (1.2%), and more held layers by 0.05 eV (3.8%), where the percentages are of those energies' mean size. The film is taken to be this form of the crystal, though it may grow in another, or be amorphous.", "method": "Plane-wave PAW DFT in our DFT code. rev-vdW-DF2 made the structures and vibrations, from starts that learned potentials proposed, and r²SCAN+rVV10, optB88-vdW and RPBE are single points on those structures. optB88-vdW is close kin to rev-vdW-DF2, so their agreement shows little. RPBE has no dispersion, so it binds large fragments too weakly, to the slab and to each other. A star marks what is adsorbed. Energies are electronic, with no zero-point energy unless they say so. PET-MAD ran with D3 dispersion. The slab is Rh48Si48, with its lowest 48 atoms held, in a cell of 1.58 nm² by 25 Å, with a dipole correction. Its k-mesh is 2×2 shifted for structures and 2×2 shifted for energies, which are extrapolated from a Gaussian smearing of 0.2 eV. Each energy had a search for lower electronic states. rev-vdW-DF2's also tested for a magnet, and the other methods have spin only where it found one. In a bond or a structure the slab's atoms are marked (s) and the layer's (l), and z is from the slab's highest atom under the layer alone. Atoms count as bonded within 1.22 times the sum of their covalent radii plus 0.1 Å, and hollows of different stacking aren't told apart. Wavenumbers are with the slab held still, so by the reduced mass the stretch of a bond to one of its atoms is too low, by up to about half where that atom is much the lighter. The layer is held still too, so the stretch of a heavy atom's bond to one of its light atoms can be several times too low. The layer's copies are spectators, and whatever the equation names is added to them. Every structure has that same count, which stay whole on the slab but are arranged anew, and its energy is taken against the layer alone, as its own search arranged it, which needn't be the lowest way. What is added can squeeze the spectators into the rest of a small cell, which can cost more than on a wide face at this coverage. Only a metal atom that is added, bare or in a complex, may bond to spectators, and not if one of its ligands is their like. Any other bond to one counts as another species, and so as another step. Whether such a layer would form, or last at a process's temperature, isn't tested here. Each reactant and product is at its lowest found, in a cell of its own with the whole layer. But SiH2Cl2* was sought by landing the free molecule, so a lower form may lie behind a barrier. A path may pass through such a form, and the values still count from the given one.", "the_layer_alone_in_rev-vdW-DF2": {"copies_by_their_bonds": {"Cl to 1 Si": 8, "Cl to 2 Rh": 6}}, "search": "The learned potential PET-MAD began 18 scans and 40 guesses with the bonds half made, tried tops in 112 further arrangements of the spectators, and refined the lowest. DFT tried 2 of its lowest paths, and a lower one may exist. Moves between sites, of the spectators too, are taken to be faster than the step.", "known_errors": ["Against 15 barriers of small molecules on Ru, Rh, Ir and NiAl, derived from measurements (three are those of functionals that match molecular beams, one of them RPBE), the mean absolute error was 0.41 eV (46% of the mean size) in rev-vdW-DF2, 0.50 (55%) in r²SCAN+rVV10, 0.35 (39%) in optB88-vdW and 0.16 (18%) in RPBE. On average rev-vdW-DF2 put the 7 from the gas 0.56 eV (77%) too low, the 5 splittings on the surface 0.29 eV (31%) too low and the 3 recombinations 0.28 eV (22%) too high. In rev-vdW-DF2, 29 differences between them of over 0.2 eV (0.87 on average) were 58% off, and 86% had the right sign. So rev-vdW-DF2 missed our pass mark (0.2 eV and 25%, with differences under 50% off and 85% right in sign). RPBE met it. Trends between faces are barely tested. No measured case had a halogen, a precursor or a large ligand, or was on Mo or a silicide.", "That check is of clean faces. Among spectators only two values were checked, water's binding among O on Ru and CO's barrier to burning among O on Rh (with 0.44 of a layer, against the measured 0.5), and the mean absolute error was 0.18 eV (20% of the mean size) in rev-vdW-DF2, 0.33 (37%) in r²SCAN+rVV10, 0.18 (21%) in optB88-vdW and 0.27 (30%) in RPBE. These are too few for a pass.", "A lower arrangement may exist. A fragment that is no step's reactant has seldom had such a start.", "Of 161 random states and tops on covered faces, a search twice as long from another seed found one lower by over 0.1 eV for 29 (18%), by 1.12 eV at most, and only a higher one for 25. It found one for 1 of the 2 that had none.", "In 14 random cases with no spin in the narrower cells, VASP's r²SCAN+rVV10 gave the saddles' heights over their two ends within 0.008 eV of this program's on average (1.0% of their mean size), and 0.04 eV at worst."], "outcome": "The top is a saddle that was converged on DFT's forces, with a negative curvature along its mode. DFT relaxations from its two sides gave the structures before and after it. Those could stop at 0.05 eV/Å, so either may be a shelf and no true minimum.", "top_above_the_reactants_eV": {"covered": {"rev-vdW-DF2": 0.8, "r²SCAN+rVV10": 0.9, "optB88-vdW": 0.95, "RPBE": 1.93, "range": "1.13 eV, 99% of their mean size (0.15 eV without RPBE)"}, "clean": {"rev-vdW-DF2": -0.01, "r²SCAN+rVV10": -0.02, "optB88-vdW": 0.06, "RPBE": 0.04}}, "top_above_the_free_molecule_eV": {"covered": {"rev-vdW-DF2": 0.48, "r²SCAN+rVV10": 0.55, "optB88-vdW": 0.51, "RPBE": 2.19, "range": "1.71 eV, 183% of their mean size (0.07 eV without RPBE)", "signs": "agree"}, "clean": {"rev-vdW-DF2": -0.48, "r²SCAN+rVV10": -0.54, "optB88-vdW": -0.48, "RPBE": 0.26}}, "top_above_the_products_eV": {"covered": {"rev-vdW-DF2": 1.21, "r²SCAN+rVV10": 1.4, "optB88-vdW": 1.02, "RPBE": 0.91, "range": "0.49 eV, 43% of their mean size (0.38 eV without RPBE)"}, "clean": {"rev-vdW-DF2": 1.26, "r²SCAN+rVV10": 1.39, "optB88-vdW": 1.2, "RPBE": 1.07}}, "reaction_energy_eV": {"covered": {"rev-vdW-DF2": -0.41, "r²SCAN+rVV10": -0.5, "optB88-vdW": -0.07, "RPBE": 1.02, "range": "1.52 eV, 304% of their mean size (0.43 eV without RPBE)", "signs": "differ, but only by RPBE's"}, "clean": {"rev-vdW-DF2": -1.27, "r²SCAN+rVV10": -1.41, "optB88-vdW": -1.14, "RPBE": -1.03}}, "rise_of_the_top_from_the_clean_face_eV": {"rev-vdW-DF2": 0.96, "r²SCAN+rVV10": 1.09, "optB88-vdW": 1.0, "RPBE": 1.93, "range": "0.97 eV, 78% of their mean size (0.13 eV without RPBE)", "signs": "agree"}, "rates": {"about": "By transition-state theory, at kT/h over the highest in free energy of the top and the two sides, with no tunnelling, diffusion or count of equivalent paths. Where two fragments meet, a constant is per site, and is to be multiplied by both coverages. The adsorbate's atoms vibrate harmonically on a rigid slab, with imaginary modes and those under 50 cm⁻¹ raised to that, which understates the entropy of what is loosely bound. They leave out the layer's own vibrations and the entropy of its arrangements.", "°C": [200, 300, 400], "forward": {"rev-vdW-DF2_zero_point_change_to_the_top_eV": -0.03, "rev-vdW-DF2_prefactor_over_the_top_at_300_°C_per_s": "1.8e+11", "log10_rate_constant_per_s": {"rev-vdW-DF2": [3.1, 4.5, 5.5], "r²SCAN+rVV10": [2.0, 3.7, 4.8], "optB88-vdW": [1.5, 3.2, 4.4], "RPBE": [-8.9, -5.4, -2.9], "range": [12.0, 9.9, 8.4], "range_without_RPBE": [1.6, 1.3, 1.1]}}, "backward": {"rev-vdW-DF2_zero_point_change_to_the_top_eV": 0.03, "rev-vdW-DF2_prefactor_over_the_top_at_300_°C_per_s": "1.1e+13", "log10_rate_constant_per_s": {"rev-vdW-DF2": [-0.2, 2.2, 3.8], "r²SCAN+rVV10": [-2.2, 0.5, 2.3], "optB88-vdW": [1.8, 3.8, 5.2], "RPBE": [3.0, 4.8, 6.0], "range": [5.2, 4.3, 3.7], "range_without_RPBE": [4.0, 3.3, 2.9]}}, "from_the_gas": {"about": "Of an ideal gas that is trapped at every collision, and then either leaves or takes this step, on 15 sites a nm². It assumes a free way to where the path begins, which may be a ready hole in the layer, so the real chance may be orders of magnitude lower.", "collisions_per_site_and_s_at_10_Pa": [8000.0, 7300.0, 6700.0], "log10_chance_per_collision_if_the_way_in_is_free": {"rev-vdW-DF2": [-10.1, -9.1, -8.3], "r²SCAN+rVV10": [-10.8, -9.6, -8.8], "optB88-vdW": [-10.4, -9.3, -8.5], "RPBE": [-28.2, -24.0, -21.0], "range": [18.1, 14.9, 12.7], "range_without_RPBE": [0.7, 0.5, 0.5]}}}, "in_rev-vdW-DF2": {"apart": {"SiH2Cl2*": "it lies clear of the slab", "SiHCl2*": "Cl to 1 Si; Si to 2 Rh; H to 1 Rh", "H*": "H to 1 Rh"}, "along_the_path": {"before": {"eV_against_the_top_on_the_structures_mesh": -0.37, "parting_Si2–H4_Å": 1.49, "bonded": "Cl to 1 Si"}, "top": {"eV_against_the_top_on_the_structures_mesh": 0.0, "parting_Si2–H4_Å": 1.63, "bonded": "Si to 1 Rh; H to 1 Rh; Cl to 1 Si"}, "after": {"eV_against_the_top_on_the_structures_mesh": -0.38, "parting_Si2–H4_Å": 2.23, "bonded": "Si to 1 Rh and 1 Si; H to 2 Rh; Cl to 1 Si"}}, "at_the_top": {"bonds_to_the_slab_Å": {"Si2–Rh(s)": [2.77], "H4–Rh(s)": [1.74], "Cl5–Si(s)": [2.44]}, "own_bonds_Å": {"Cl1–Si2": 2.04, "Si2–H3": 1.46, "Si2–H4": 1.63, "Si2–Cl5": 2.18}, "bader_charge_e": 0.06, "bader_charges_e": {"Cl1": -0.7, "Si2": 2.5, "H3": -0.59, "H4": -0.47, "Cl5": -0.68}, "work_function_eV": {"the_layer_alone": 6.07, "with_it": 5.79}, "wavenumbers_cm-1": "100i 56 97 115 139 157 184 324 402 532 725 762 1203 1474 2346", "to_the_nearest_spectators_Å": ["H3–Cl(l) 2.32", "Cl5–Cl(l) 3.19", "H4–Cl(l) 3.23"], "structure_Å": "Cl1 0.00 0.00 3.74; Si2 -0.90 -0.76 2.07; H3 -0.85 -2.20 2.21; H4 0.05 -0.20 0.87; Cl5 -3.04 -0.40 2.26; Rh(s) -0.87 0.02 -0.59; Si(s) -3.19 -0.39 -0.17; Cl(l) -1.89 -3.87 0.98; Cl(l) -4.28 2.28 1.06; Cl(l) 2.02 2.35 1.04"}}, "notes": ["The two faces' tops are bound in unlike ways, so their difference includes a change of path.", "In RPBE the reactant lies above the free molecule at this structure, so barriers and rates from that state mean little there."], "doubts": ["Some of these results are doubtful; see the notes after them."], "notes_on_the_results": {"doubts": ["In rev-vdW-DF2 2 of 5 starts of SiH2Cl2* on the clean face didn't stay as they were. The lowest of those became SiHCl* + Cl* + H*, 1.36 eV below the given state, which may be short-lived.", "In rev-vdW-DF2 1 of 4 starts of SiHCl2* didn't stay as they were. The lowest of those became SiHCl* + Cl*, 0.18 eV above the given state, which may be short-lived.", "In rev-vdW-DF2 4 of 5 starts of SiHCl2* on the clean face didn't stay as they were. The lowest of those became SiHCl* + Cl*, 0.38 eV below the given state, which may be short-lived."]}, "run_times": ["a search for a fragment's layers with the learned potential PET-MAD (116 atoms): 2,883 s on 16 vCPUs (AMD EPYC).", "anneals by molecular dynamics, and relaxations with a learned potential, and not DFT (110 atoms): 41 s on one shared H100.", "relaxations with a learned potential, and not DFT (110 atoms): 1 s on one shared H100.", "rev-vdW-DF2 relaxation of a slab in our DFT code, 5 runs (110 atoms): 100 to 281 s each on 16 vCPUs (AMD EPYC, Intel Xeon).", "rev-vdW-DF2 single point on a slab in our DFT code, with a search for lower electronic states, 4 runs (110 to 115 atoms): 44 to 315 s each on 16 vCPUs (AMD EPYC, Intel Xeon).", "a search for a fragment's poses with the learned potential PET-MAD (101 atoms): 708 s on 16 vCPUs (AMD EPYC).", "a search for a step's saddles with the learned potential PET-MAD, 2 runs (101 to 115 atoms): 1,481 to 2,212 s each on 16 vCPUs (AMD EPYC, Intel Xeon).", "a search for a fragment's poses among spectators with the learned potential PET-MAD (115 atoms): 339 s on 16 vCPUs (Intel Xeon).", "rev-vdW-DF2 search for a saddle and its ends in our DFT code, with the learned potential PET-MAD choosing the steps (115 atoms): 2,243 s on 16 vCPUs (Intel Xeon).", "r²SCAN+rVV10 single point on a slab in our DFT code, with a search for lower electronic states, 2 runs (110 to 115 atoms): 159 to 350 s each on 16 vCPUs (AMD EPYC, Intel Xeon).", "optB88-vdW single point on a slab in our DFT code, with a search for lower electronic states, 2 runs (110 to 115 atoms): 56 to 144 s each on 16 vCPUs (Intel Xeon).", "RPBE single point on a slab in our DFT code, with a search for lower electronic states, 2 runs (110 to 115 atoms): 38 to 61 s each on 16 vCPUs (Intel Xeon).", "rev-vdW-DF2 force constants of an adsorbate by finite differences in our DFT code (115 atoms): 1,358 s on 16 vCPUs (Intel Xeon)."]}